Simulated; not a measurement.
{"formula": "Mn3GeC", "space_group": "Pm-3m", "property": "surface energy and work function", "of": {"face": "(1 1 0)", "termination": "half a plane of Mn, with MnGeC at 1.39 Å beneath it as cut"}, "method": {"name": "r²SCAN on a slab", "program": "dft", "known_error": "In our r²SCAN tests on four faces of Fe and Ni, work functions were 0.25 to 1.0 eV too low, and Fe's mean surface energy matched measurement; other magnets' are untested."}, "notes": ["The slab was started in the crystal's magnetic order, and no other was tried at the face.", "The surface stress is rough: in our test on one face of a metal, it went from 0.8 to 1.9 N/m with the mesh and the thickness.", "The moments are sizes, for each element's outermost atoms, however deep those lie. Each is within a sphere whose radius is about 0.4 of its atom's shortest bond, so a change in that bond at the face changes the value by that alone.", "The cut leaves half of one plane on each side, and a face that ends in a whole plane can have very different values.", "The cut breaks 34.9 Mn–Mn (2.78 to 2.87 Å), 26.2 Mn–Ge (2.78 to 2.87 Å) and 8.7 Mn–C (2.00 Å) bonds per nm², for the two new faces together.", "The slab is bare and stoichiometric. A learned potential (PET-OMat) chose its cut and starting positions, from which r²SCAN relaxed it, with its middle held. A reconstruction may have been missed, and no other thickness was tried.", "The remaining notes are on the crystal's structure and ground state.", "A real form can lie above another if it is made at high pressure or temperature. DFT can also misrank two forms, as r²SCAN puts rutile above anatase, and hcp Co above bcc.", "r²SCAN can give a metal moments that are too large, or that the real one lacks, and can choose the wrong order."], "caution": "The crystal's structure or ground state is in some doubt; see the notes after the results.", "structure": {"cell": {"a": 3.998}, "sites": [["Mn", "3c", 0, 0.5, 0.5], ["Ge", "1a", 0, 0, 0], ["C", "1b", 0.5, 0.5, 0.5]], "relaxed_in": "r²SCAN", "starting_structure": "a calculated one from the Materials Project", "slab": {"atoms": 40, "thickness_A": 11.1, "surface_cell": {"a": 5.74, "b": 8.0, "gamma": 87.6}}}, "values": {"surface_energy_J_per_m2": 1.55, "work_function_eV": 3.62, "tensile_surface_stress_averaged_over_directions_N_per_m": 1.2, "outer_atoms_move_out_from_slab_middle_A": {"Mn": -0.35}, "moment_within_spheres_of_topmost_atoms_μB": {"Mn": 3.34}, "their_moment_within_spheres_in_the_crystal_μB": {"Mn": 3.0}}, "ground_state": {"method": "r²SCAN", "program": "dft", "energy_above_hull_meV_per_atom": 53, "magnetic_order": "antiferromagnetic"}, "notes_on_the_results": {"notes": ["The remaining notes are on the crystal's structure and ground state.", "The crystal lies 53 meV per atom above another structure of this formula, one built by analogy with a form of V₃GeC, in space group Cmcm.", "In its magnetic order, a distortion strains the crystal by up to 2.9%, which is averaged out in the structure that is given."]}, "run_times": {"this_property": ["The learned potential PET-OMat, first guess at the structure, which DFT may not use (10 atoms): 9 s on 4 vCPUs (AMD EPYC).", "The learned potential PET-OMat, screening and relaxations of candidate slabs, 3 runs (at most 96 atoms): from 77 s (1 face) to 2.9 min (7 faces) on 16 vCPUs (AMD EPYC), summing to 5.6 min.", "r²SCAN relaxation in a fixed cell, 4 runs (spin-polarised, cell with vacuum): from 58 s (30 atoms, 49 k-points, 6 steps) to 10 min (60 atoms, 28 k-points, 10 steps) on 16 vCPUs (AMD EPYC), summing to 14 min.", "r²SCAN single point, 8 runs (spin-polarised): from 54 s (10 atoms, 1,700 k-points) to 5.4 min (60 atoms, 60 k-points, cell with vacuum) on 16 vCPUs (AMD EPYC), summing to 17 min.", "Together these used 9.9 vCPU-hours.", "These runs were for 4 cuts of its faces together."]}}